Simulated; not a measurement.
{"formula": "NiS2", "space_group": "Pa-3", "property": "the elastic constants, and the bulk, shear and Young's moduli, in HSE06", "method": {"name": "small strains in HSE06, starting from the crystal as relaxed in HSE06", "program": "dft", "run_in": "HSE06", "as_run": ["The DFT code strained the relaxed crystal in HSE06. Its stresses aren't corrected for its coarse k-mesh, since r²SCAN may not hold this insulator's state."], "in_general": "The crystal is relaxed in HSE06, with D3 dispersion if its ground state is in HSE06+D3 or has layers, chains or molecules, and strained slightly along each independent direction, in its magnetic order. Each cell's atoms are relaxed on a coarse k-mesh, and r²SCAN's change of stress on a fine one corrects for that, except in magnetic, correlated or nearly gapless insulators. The moduli are Hill's means at 0 K. The DFT code relaxes the crystal and each strained cell's atoms, and gives the stresses. Our own scripts combine them and fit the constants."}, "notes": ["The DFT code strained the relaxed crystal in HSE06. Its stresses aren't corrected for its coarse k-mesh, since r²SCAN may not hold this insulator's state."], "values": {"bulk_modulus_in_HSE06_in_GPa": 88, "shear_modulus_in_HSE06_in_GPa": 67, "Young's_modulus_in_HSE06_in_GPa": 160}, "structure": {"cell": {"a": 5.743}, "sites": [["Ni", "4a", 0, 0, 0], ["S", "8c", 0.3965, 0.3965, 0.3965]], "relaxed_in": "HSE06", "starting_structure": "a measured one from the Crystallography Open Database"}, "notes_on_the_results": {"notes": ["Elastic constants in GPa (atoms relaxed under strains of about 1%, averaged over magnetic domains): C₁₁ = 178, C₁₂ = 42.9, C₄₄ = 66.2.", "A polycrystal, by Hill's mean: bulk modulus 88.0 GPa, shear modulus 66.8 GPa, Young's modulus 160 GPa, Poisson's ratio 0.20."]}, "run_times": {"this_calculation": ["HSE06 relaxation in a fixed cell for the elastic constants, 5 runs (24 atoms, 3×3×3 k-mesh, spin-polarised): from 4.1 min (1 step) to 28 min (6 steps) on 16 vCPUs (AMD EPYC), summing to 1.7 h."]}}